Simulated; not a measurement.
{"formula": "Na3Mn2InSe6", "space_group": "C2/m", "property": "orbital make-up of the electronic states", "method": {"name": "r²SCAN, with Löwdin's projections of the states", "program": "our DFT code", "known_error": "In our tests on 61 crystals, our DFT code and VASP agreed within 0.05 eV on a centre and 1 point on a share nine times in ten, but another choice of orbitals often changes a share by 10 to 60% of itself, and typically moves a centre by 0.1 eV, or by 0.3 for an early metal's d and 0.7 for a metal's p."}, "notes": ["Our DFT code projects the states on free atoms' orbitals, made orthogonal by Löwdin's method, and our own script averages over energy, so counts and shares are approximate.", "A shell's centre is the mean energy of the middle 80% of its filled states, over all its element's atoms, and its marks are the means around their 10% and 90% points. Its count includes its share of the bonds, so a formally empty shell has one too.", "Energies are from the Fermi level, and states are counted down to −12 eV, or −17 for In 5s, In 5p and Se 4p. A shell may have gaps between its marks, so its centre is a mean and needn't be a level. Weight in a distant band can pull a mark far out, and the centre too.", "Densities of states are of both spins, and are converged to about 5%, except beside narrow peaks and in dips. Those at the Fermi level are averaged over about 0.1 eV, so beside a steep edge they take in its tail.", "The rest of the states lies in shells that aren't named, such as most elements' outer s, or in no orbital, as between the atoms. Most metals' empty p shells aren't projected on, so their neighbours' counts and shares take in part of that weight.", "These states are calculated without spin–orbit coupling, which would split In 5p and Se 4p.", "The remaining notes are on the crystal's structure and ground state.", "Without a U, r²SCAN can turn an insulating sulfide or selenide with moments into a metal, as r²SCAN did GaV₄S₈ in our tests, though most such metals had no gap in HSE06 either.", "r²SCAN can give a metal moments that are too large, or that the real one lacks, and can choose the wrong order."], "values": {"filled_shells": {"Mn 3d": {"electrons_per_atom": 5.2, "centre_eV": -3.37, "lower_mark_eV": -4.4, "upper_mark_eV": -1.7}, "In 5s": {"electrons_per_atom": 1.0, "centre_eV": -6.44, "lower_mark_eV": -13.2, "upper_mark_eV": -4.1}, "In 5p": {"electrons_per_atom": 1.6, "centre_eV": null, "lower_mark_eV": null, "upper_mark_eV": -2.1}, "Se 4p": {"electrons_per_atom": 4.9, "centre_eV": -2.62, "lower_mark_eV": -4.6, "upper_mark_eV": -0.9}}, "states_at_the_fermi_level_per_eV_per_atom": 0.39, "mean_states_per_eV_per_atom_in_ranges_from_the_fermi_level": {"−1.5 to 0 eV": 0.46, "−0.3 to 0 eV": 0.38, "0 to 0.3 eV": 0.33, "0 to 1.5 eV": 0.14}, "shares_at_the_fermi_level_percent": {"Se 4p": 71, "Mn 3d": 23, "In 5p": 1, "the rest": 5}, "states_at_the_fermi_level_per_eV_per_atom_of_its_element": {"Mn 3d": 0.55, "In 5s": 0.004, "In 5p": 0.052, "Se 4p": 0.55}}, "structure": {"cell": {"a": 6.685, "b": 11.582, "c": 7.279, "beta": 107.89}, "sites": [["Na", "2a", 0, 0, 0], ["Na", "4g", 0, 0.3365, 0], ["Mn", "4h", 0, 0.1668, 0.5], ["In", "2d", 0, 0.5, 0.5], ["Se", "4i", 0.2243, 0, 0.7124], ["Se", "8j", 0.2448, 0.3267, 0.7121]], "relaxed_in": "r²SCAN", "starting_structure": "a calculated one from the Alexandria database"}, "ground_state": {"method": "r²SCAN", "program": "our DFT code", "energy_above_hull_meV_per_atom": 17, "magnetic_order": "ferromagnetic"}, "notes_on_the_results": {"notes": ["Part of In 5p lies far down, among the s bands, which pull its lower mark down to −13.0 eV, and can pull its centre too, which comes out at −6.54 eV, so neither is given as a value.", "Within 1.5 eV of the Fermi level the density of states, per eV and atom and averaged over about 0.1 eV, is highest (0.96) at −1.40 eV. Unaveraged, it is under 0.002, as in a gap or a very light band, from about +0.57 to +1.07 eV."]}, "run_times": {"this_property": ["Our DFT code, r²SCAN single point with density of states (12 atoms, 245 k-points, 1,440-point k-mesh for the density of states, spin-polarised): 2.8 min on 16 vCPUs (Intel Xeon)."]}}